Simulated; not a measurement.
{"formula": "Cu3MgCr8Se16", "space_group": "R3m", "property": "electric field gradients and quadrupole couplings", "method": {"name": "r²SCAN", "program": "dft", "known_error": "In our tests on 74 crystals, none a known magnet or with a U, 83 quadrupole couplings lay typically 10% from the measured ones, but small ones can be far off, and in four salts with nearly degenerate d orbitals Fe's Mössbauer splittings were mostly 1.6 to 3 times too large."}, "notes": ["The gradients are for atoms at rest. Vzz is the tensor's principal value of largest size. A coupling is the size of eQVzz/h, for the isotope's tabulated quadrupole moment Q (Stone, IAEA, INDC(NDS)-0833, 2021). A site's number counts its element's sites in the structure's order.", "The gradients are those of the magnetic state, whose order, uneven filling of the orbitals or slight distortion can give a site a gradient or an asymmetry that the structure's symmetry forbids. Where it makes a site's atoms differ, the largest is given. An NQR line leaves out the hyperfine field of that order, which would split it.", "The remaining notes are on the crystal's structure and ground state.", "Without a U, r²SCAN can turn an insulating sulfide or selenide with moments into a metal, as r²SCAN did GaV₄S₈ in our tests, though most such metals had no gap in HSE06 either.", "r²SCAN can give a metal moments that are too large, or that the real one lacks, and can choose the wrong order."], "caution": "Some of these results are doubtful; see the notes after them.", "structure": {"cell": {"a": 7.402, "c": 36.234}, "sites": [["Cu", "3a", 0, 0, 0], ["Cu", "3a", 0, 0, 0.1248], ["Cu", "3a", 0, 0, 0.5003], ["Mg", "3a", 0, 0, 0.6257], ["Cr", "3a", 0, 0, 0.3132], ["Cr", "3a", 0, 0, 0.8121], ["Cr", "9b", 0.1652, 0.8348, 0.3973], ["Cr", "9b", 0.1658, 0.8342, 0.8942], ["Se", "3a", 0, 0, 0.1901], ["Se", "3a", 0, 0, 0.4346], ["Se", "3a", 0, 0, 0.6949], ["Se", "3a", 0, 0, 0.9332], ["Se", "9b", 0.1506, 0.8494, 0.2681], ["Se", "9b", 0.1577, 0.8423, 0.7701], ["Se", "9b", 0.1768, 0.8232, 0.0227], ["Se", "9b", 0.1763, 0.8237, 0.5213]], "relaxed_in": "r²SCAN", "starting_structure": "a guess, made by putting other elements into another crystal's structure, and relaxing or resizing it with learned potentials"}, "values": {"sites": {"Cu1": {"Vzz_1e21_V_per_m2": -0.88, "asymmetry": 0.0, "Vzz_axis": "along c (towards a neighbouring Se)", "isotope": "63Cu", "quadrupole_coupling_size_MHz": 4.67, "highest_NQR_line_MHz": 2.33}, "Cu2": {"Vzz_1e21_V_per_m2": 0.34, "asymmetry": 0.0, "Vzz_axis": "along c (towards a neighbouring Se)", "isotope": "63Cu", "quadrupole_coupling_size_MHz": 1.81, "highest_NQR_line_MHz": 0.907}, "Cu3": {"Vzz_1e21_V_per_m2": 0.72, "asymmetry": 0.0, "Vzz_axis": "along c (towards a neighbouring Se)", "isotope": "63Cu", "quadrupole_coupling_size_MHz": 3.82, "highest_NQR_line_MHz": 1.91}, "Mg": {"Vzz_1e21_V_per_m2": -0.06, "asymmetry": 0.0, "isotope": "25Mg", "quadrupole_coupling_size_MHz": 0.312, "highest_NQR_line_MHz": 0.094}, "Cr1": {"Vzz_1e21_V_per_m2": -0.73, "asymmetry": 0.0, "isotope": "53Cr", "quadrupole_coupling_size_MHz": 2.63, "highest_NQR_line_MHz": 1.32}, "Cr2": {"Vzz_1e21_V_per_m2": -0.02}, "Cr3": {"Vzz_1e21_V_per_m2": -0.73, "asymmetry": 0.15, "isotope": "53Cr", "quadrupole_coupling_size_MHz": 2.64, "highest_NQR_line_MHz": 1.33}, "Cr4": {"Vzz_1e21_V_per_m2": -0.49, "asymmetry": 0.76, "isotope": "53Cr", "quadrupole_coupling_size_MHz": 1.77, "highest_NQR_line_MHz": 0.97}, "Se1": {"Vzz_1e21_V_per_m2": 3.29, "asymmetry": 0.0}, "Se2": {"Vzz_1e21_V_per_m2": 3.27, "asymmetry": 0.0}, "Se3": {"Vzz_1e21_V_per_m2": -2.13, "asymmetry": 0.0}, "Se4": {"Vzz_1e21_V_per_m2": 2.22, "asymmetry": 0.0}, "Se5": {"Vzz_1e21_V_per_m2": -2.63, "asymmetry": 0.16}, "Se6": {"Vzz_1e21_V_per_m2": 2.58, "asymmetry": 0.81}, "Se7": {"Vzz_1e21_V_per_m2": 3.09, "asymmetry": 0.86}, "Se8": {"Vzz_1e21_V_per_m2": -2.66, "asymmetry": 0.93}}}, "ground_state": {"method": "r²SCAN", "program": "dft", "energy_above_hull_meV_per_atom": 9, "magnetic_order": "ferromagnetic"}, "notes_on_the_results": {"notes": ["At Cu1, a coarser mesh of k-points changes the gradient by 20%.", "At Cu3, a coarser mesh of k-points changes the gradient by 10%.", "By Löwdin's projections, Cu1's d orbitals hold 9.72 electrons, and dxy + dx²−y² − (dxz + dyz)/2 − dz² is −0.02, with z along the axis of Vzz; Cu2's d orbitals hold 9.69 electrons, and dxy + dx²−y² − (dxz + dyz)/2 − dz² is +0.01, with z along the axis of Vzz; Cu3's d orbitals hold 9.71 electrons, and dxy + dx²−y² − (dxz + dyz)/2 − dz² is +0.01, with z along the axis of Vzz. These counts move charge from anions to cations, so they compare only between sites with like neighbours, and to about 0.03 electron. A positive imbalance makes Vzz more positive, but uneven p orbitals, which aren't counted, often outweigh it.", "At Mg, Cr1, Cr2, Cr3, Cr4, Se1, Se2, Se3, Se4, Se5, Se6, Se7 and Se8, a coarser mesh of k-points may change the gradient by up to a quarter, or by 0.04 × 10²¹ V/m² where it is small.", "At Cr2 the asymmetry comes out as 0.00, and 53Cr's coupling and highest NQR line as 0.058 and 0.029 MHz. Only Vzz is given as a value, and it shows only that the gradient is near zero, since in a metal so small a one may be mostly the k-mesh's noise.", "Where the asymmetry is near 1, Vzz's sign and axis say little.", "The remaining notes are on the crystal's structure and ground state.", "The ground state's Fermi level lies about 0.5 eV below a gap of about 0.6 eV, with 3 holes between them for every 28 atoms."]}, "run_times": {"this_property": ["r²SCAN single point with electric field gradients, 2 runs (28 atoms, spin-polarised): 4.2 min (108 k-points) and 7.1 min (196 k-points) on 16 vCPUs (Intel Xeon).", "r²SCAN single point (28 atoms, 196 k-points, spin-polarised): 6.1 min on 16 vCPUs (Intel Xeon).", "Together these used 4.6 vCPU-hours."]}}